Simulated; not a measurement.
{"formula": "YAgOSe", "space_group": "P4/nmm", "property": "Bader charges", "method": {"name": "r²SCAN, with Bader's analysis of the density", "program": "our DFT code", "known_error": "In our tests on over 100 crystals, our DFT code's and VASP's mean charges of an element differed by 0.01 e in the median, and by about 0.3 e at most, in perchlorates, where our DFT code's match a calculation with all the electrons."}, "notes": ["A Bader charge is not an oxidation state: in a salt it's usually smaller, and in an alloy it also counts how the atoms share the space.", "Our own script averages the atoms' charges, and gives any maximum of the density on a bond between two like atoms of a non-metal or metalloid to those atoms.", "The remaining notes are on the crystal's structure and ground state.", "r²SCAN puts Cu's and Ag's filled d levels too high, so such a compound's gap is typically 0.6 to 1.1 eV too narrow, and can close."], "values": {"mean_charges_e": {"Ag": 0.26, "Y": 2.17, "O": -1.42, "Se": -1.01}, "mean_basin_volumes_Å3": {"Ag": 18.2, "Y": 13.8, "O": 12.9, "Se": 28.2}}, "structure": {"origin_choice": 2, "cell": {"a": 3.94, "c": 9.43}, "sites": [["Ag", "2a", 0.75, 0.25, 0], ["Y", "2c", 0.25, 0.25, 0.3845], ["O", "2b", 0.75, 0.25, 0.5], ["Se", "2c", 0.25, 0.25, 0.7909]], "relaxed_in": "r²SCAN", "starting_structure": "a calculated one from the Open Quantum Materials Database"}, "ground_state": {"method": "r²SCAN", "program": "our DFT code", "energy_above_hull_meV_per_atom": 25, "magnetic_order": "none"}, "run_times": {"this_property": ["Our DFT code, r²SCAN single point with Bader charges (8 atoms, 256 k-points): 9 s on 4 vCPUs (AMD EPYC)."]}}